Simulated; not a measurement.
{"formula": "AlPO4", "space_group": "C2", "property": "electronic permittivity and Born charges", "method": {"name": "HSE06 perturbation theory, with the ions held, on the structure from r²SCAN", "program": "dft", "known_error": "In our tests of HSE06 on 19 crystals without moments, the electronic permittivity was typically 2% from the measured one, and at worst 35% too low."}, "notes": ["The indices and the reflectance, at normal incidence, hold well below the gap and above the vibrations, and the polarisability is by Clausius and Mossotti's relation. A single permittivity is a mean over directions, and the single index and the reflectance follow from the mean electronic permittivity. The principal indices are listed lowest first, and the birefringence is their spread.", "Tensors have x along a and y in the plane of a and b, and a Born tensor is that of the atom at its site's listed position, with a row for each direction of the field. An element's sites are numbered in the structure's order.", "The structure's stability wasn't tested in HSE06.", "The remaining notes are on the crystal's structure and ground state.", "A real form can lie above another if it is made at high pressure or temperature. DFT can also misrank two forms, as r²SCAN puts rutile above anatase, and hcp Co above bcc.", "The gap in r²SCAN is typically 20 to 30% too narrow, by our tests."], "caution": "The crystal's structure or ground state is in some doubt; see the notes after the results.", "values": {"electronic_permittivity": 2.0, "refractive_index": 1.41, "principal_refractive_indices": [1.408, 1.414, 1.416], "birefringence": 0.008, "reflectance_below_the_gap": 0.029, "electronic_polarisability_Å3_per_formula_unit": 5.77, "electronic_permittivity_tensor": [[1.99, 0, 0.01], [0, 2.01, 0], [0.01, 0, 1.99]], "born_charges_e": [{"site": "Al1", "mean": 2.91, "tensor": [[2.87, -0.27, -0.25], [0.15, 2.9, -0.14], [0.2, 0.02, 2.95]]}, {"site": "Al2", "mean": 2.81, "tensor": [[2.82, -0.06, -0.14], [-0.03, 2.87, -0.13], [-0.35, 0.24, 2.75]]}, {"site": "Al3", "mean": 2.8, "tensor": [[2.77, 0, 0.45], [0.04, 2.88, -0.21], [0.24, 0.19, 2.75]]}, {"site": "P1", "mean": 3.6, "tensor": [[3.57, -0.31, -0.3], [0.2, 3.58, -0.02], [0.26, 0.07, 3.65]]}, {"site": "P2", "mean": 3.47, "tensor": [[3.51, 0.07, -0.14], [-0.05, 3.54, 0.2], [-0.43, -0.25, 3.37]]}, {"site": "P3", "mean": 3.46, "tensor": [[3.4, -0.02, 0.54], [-0.03, 3.57, 0.16], [0.25, -0.24, 3.4]]}, {"site": "O1", "mean": -1.62, "tensor": [[-1.69, 0.84, 0.25], [0.83, -2.12, -0.25], [0.11, -0.19, -1.05]]}, {"site": "O2", "mean": -1.61, "tensor": [[-1.47, 0.79, 0.15], [0.73, -2.34, -0.21], [0, -0.15, -1.03]]}, {"site": "O3", "mean": -1.59, "tensor": [[-1.68, -0.09, 0.92], [-0.09, -0.98, 0.06], [0.87, 0.09, -2.12]]}, {"site": "O4", "mean": -1.63, "tensor": [[-1.47, 0.17, 0.85], [0.09, -1.01, -0.18], [0.75, -0.28, -2.41]]}, {"site": "O5", "mean": -1.56, "tensor": [[-1.05, -0.19, -0.04], [-0.24, -2.3, 0.68], [0.03, 0.65, -1.34]]}, {"site": "O6", "mean": -1.57, "tensor": [[-1.09, 0.17, 0.11], [0.21, -2.1, -0.78], [0.17, -0.73, -1.51]]}, {"site": "O7", "mean": -1.57, "tensor": [[-1.05, -0.05, 0.04], [-0.09, -2.31, 0.74], [0.1, 0.71, -1.35]]}, {"site": "O8", "mean": -1.6, "tensor": [[-1.72, 0.07, -0.85], [0.03, -1.0, 0.05], [-0.92, 0, -2.09]]}, {"site": "O9", "mean": -1.6, "tensor": [[-1.5, 0.19, -0.85], [0.11, -1.02, 0.19], [-0.85, 0.29, -2.27]]}, {"site": "O10", "mean": -1.56, "tensor": [[-1.02, 0.08, -0.05], [0.13, -2.09, -0.81], [0.03, -0.75, -1.57]]}, {"site": "O11", "mean": -1.57, "tensor": [[-2.55, 0.02, -0.41], [0.05, -1.03, -0.02], [-0.28, 0.04, -1.12]]}, {"site": "O12", "mean": -1.56, "tensor": [[-2.63, 0.04, -0.27], [0.05, -1.03, 0.04], [-0.18, -0.03, -1.02]]}]}, "measured": ["Measured on AlPO4 (P3221): electronic permittivity 2.35 (along c, optical value quoted from Weber's handbook).", "Measured on AlPO4 (P3221): electronic permittivity 2.32 (in the basal plane, optical value quoted from Weber's handbook).", "Measured on AlPO4 (berlinite, hexagonal, P3121): refractive index 1.529 (at 589 nm).", "Measured on AlPO4 (berlinite, P3121): refractive index 1.524 (mean of ordinary and extraordinary indices, wavelength not clearly stated)."], "structure": {"cell": {"a": 16.667, "b": 5.137, "c": 13.603, "beta": 91.35}, "sites": [["Al", "4c", 0.0494, 0, 0.2315], ["Al", "4c", 0.1483, 0.3942, 0.537], ["Al", "4c", 0.1679, 0.512, 0.9148], ["P", "4c", 0.054, 0.5002, 0.731], ["P", "4c", 0.146, 1.0114, 0.0391], ["P", "4c", 0.1649, 0.8946, 0.4129], ["O", "4c", 0.014, 0.3169, 0.2419], ["O", "4c", 0.0262, 0.7815, 0.7413], ["O", "4c", 0.0809, 0.9497, 0.1121], ["O", "4c", 0.0772, 0.4512, 0.6249], ["O", "4c", 0.1401, 0.6189, 0.4414], ["O", "4c", 0.1322, 0.0848, 0.4888], ["O", "4c", 0.1337, 0.2877, 1.0001], ["O", "4c", 0.1272, 0.4536, 0.7986], ["O", "4c", 0.1313, 0.9569, 0.3109], ["O", "4c", 0.1399, 0.8215, 0.9528], ["O", "4c", 0.2283, 0.987, 0.0908], ["O", "4c", 0.2438, 0.4171, 0.5902]], "relaxed_in": "r²SCAN", "starting_structure": "a measured one from the Crystallography Open Database"}, "ground_state": {"method": "r²SCAN", "program": "dft", "energy_above_hull_meV_per_atom": 14, "magnetic_order": "none"}, "notes_on_the_results": {"notes": ["The remaining notes are on the crystal's structure and ground state.", "The crystal's relaxation moved far from the starting structure.", "The crystal lies 14 meV per atom above another structure of this formula, a measured one (COD 9010367) in space group P3_121."]}, "run_times": {"this_property": ["HSE06 single point (36 atoms, 9 k-points): 33 s on 16 vCPUs (Intel Xeon).", "HSE06 DFPT permittivity and Born charges with their ground state (36 atoms, 9 k-points, further k-points of its own for the field's response): 87 s on 32 vCPUs (Intel Xeon).", "Together these used 55 vCPU-minutes."]}}